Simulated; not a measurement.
{"formula": "Rb3I2Br", "space_group": "Immm", "property": "band gap", "method": {"name": "HSE06, without phonons or spin–orbit coupling, but for the values that name the coupling", "program": "dft", "known_error": "In our tests on ten ionic halides to which it gave 4 to 6 eV, HSE06 was 1.1 to 2.6 eV narrower than the measured band gap."}, "notes": ["The change that spin–orbit coupling makes to the gap is from HSE06 made self-consistent with it."], "structure": {"cell": {"a": 5.043, "b": 7.172, "c": 15.189}, "sites": [["Rb", "2a", 0, 0, 0], ["Rb", "4i", 0, 0, 0.3448], ["I", "4j", 0.5, 0, 0.1703], ["Br", "2d", 0.5, 0, 0.5]], "relaxed_in": "r²SCAN+rVV10", "starting_structure": "a calculated one from the Materials Project"}, "values": {"band_gap_eV": 4.92, "gap_type": "direct", "valence_top_at": "Γ", "conduction_bottom_at": "Γ", "least_direct_gap_eV": 4.92, "band_gap_with_spin_orbit_eV": 4.62, "least_direct_gap_with_spin_orbit_eV": 4.62}, "ground_state": {"method": "r²SCAN+rVV10", "program": "dft", "energy_above_hull_meV_per_atom": 8, "band_gap_eV": 4.39, "band_gap_with_spin_orbit_eV": 4.11, "magnetic_order": "none"}, "run_times": {"this_property": ["HSE06 single point with band energies (6 atoms, 32 k-points, bands at 3 k-points): 19 s on 16 vCPUs (AMD EPYC).", "HSE06 single point (6 atoms, 16 k-points): 5 s on 16 vCPUs (AMD EPYC).", "HSE06+SOC single point (6 atoms, 16 k-points): 17 s on 16 vCPUs (AMD EPYC).", "Together these used 11 vCPU-minutes."]}}